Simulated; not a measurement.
{"formula": "In4Se3", "space_group": "Pnnm", "property": "infrared spectrum", "method": {"name": "r²SCAN+rVV10, from the harmonic vibrations at Γ and the Born charges, with the response to a field in r²SCAN", "program": "dft", "known_error": "In our tests of r²SCAN on 200 measured infrared and Raman lines of 41 crystals, half of the frequencies were within 1.6% and nine in ten within 7%, soft ones worst, but no intensity was compared with a measurement."}, "notes": ["By symmetry, the optical modes are 14Ag + 14B1g + 7B2g + 7B3g, seen in Raman spectra alone; 6B1u + 13B2u + 13B3u, seen in infrared spectra alone; and 7Au, seen in neither.", "Only a few kinds of bond are examined in naming a mode's motion, so it may also stretch others.", "The lines are at their harmonic, transverse frequencies. Stability away from Γ wasn't calculated. Intensities are areas, averaged over directions and for a mole of the formula as it's written. A relative one has the largest as 100, and is null where symmetry forbids the line. Brackets give the direction of the field that is absorbed. Only the main shares of the kinetic energy are given."], "caution": "Some of these results are doubtful; see the notes after them.", "values": {"infrared_active_lines": 32, "strongest_line_cm-1": 103, "its_intensity_km_per_mol": 279, "total_intensity_km_per_mol": 1852, "highest_polar_longitudinal_frequency_cm-1": 223, "lines": [{"frequency_cm-1": 27, "symmetry": "Ag", "relative_intensity": null, "raman_active": true, "kinetic_energy": "In 71%, Se 29%"}, {"frequency_cm-1": 28, "symmetry": "B3g", "relative_intensity": null, "raman_active": true, "kinetic_energy": "In 87%"}, {"frequency_cm-1": 31, "symmetry": "Au", "relative_intensity": null, "raman_active": false, "kinetic_energy": "In 88%"}, {"frequency_cm-1": 31, "symmetry": "B3u (∥ a)", "relative_intensity": 0, "raman_active": false, "kinetic_energy": "In 86%"}, {"frequency_cm-1": 31, "symmetry": "B2g", "relative_intensity": null, "raman_active": true, "kinetic_energy": "In 92%"}, {"frequency_cm-1": 35, "symmetry": "Ag", "relative_intensity": null, "raman_active": true, "kinetic_energy": "In 74%, Se 26%"}, {"frequency_cm-1": 37, "symmetry": "B2u (∥ b)", "relative_intensity": 16, "raman_active": false, "kinetic_energy": "In 90%"}, {"frequency_cm-1": 39, "symmetry": "Au", "relative_intensity": null, "raman_active": false, "kinetic_energy": "In 72%, Se 28%"}, {"frequency_cm-1": 39, "symmetry": "B2u (∥ b)", "relative_intensity": 2, "raman_active": false, "kinetic_energy": "In 66%, Se 34%"}, {"frequency_cm-1": 39, "symmetry": "B2g", "relative_intensity": null, "raman_active": true, "kinetic_energy": "In 75%, Se 25%"}, {"frequency_cm-1": 40, "symmetry": "B1g", "relative_intensity": null, "raman_active": true, "kinetic_energy": "In 72%, Se 28%"}, {"frequency_cm-1": 42, "symmetry": "B3u (∥ a)", "relative_intensity": 3, "raman_active": false, "kinetic_energy": "In 70%, Se 30%"}, {"frequency_cm-1": 42, "symmetry": "Ag", "relative_intensity": null, "raman_active": true, "kinetic_energy": "In 77%, Se 23%"}, {"frequency_cm-1": 43, "symmetry": "B3g", "relative_intensity": null, "raman_active": true, "kinetic_energy": "In 74%, Se 26%"}, {"frequency_cm-1": 43, "symmetry": "B1u (∥ c)", "relative_intensity": 12, "raman_active": false, "kinetic_energy": "In 91%"}, {"frequency_cm-1": 44, "symmetry": "B3g", "relative_intensity": null, "raman_active": true, "kinetic_energy": "In 84%, Se 16%"}, {"frequency_cm-1": 44, "symmetry": "B1g", "relative_intensity": null, "raman_active": true, "kinetic_energy": "In 79%, Se 21%"}, {"frequency_cm-1": 46, "symmetry": "B1u (∥ c)", "relative_intensity": 0, "raman_active": false, "kinetic_energy": "In 87%"}, {"frequency_cm-1": 48, "symmetry": "Au", "relative_intensity": null, "raman_active": false, "kinetic_energy": "In 85%"}, {"frequency_cm-1": 50, "symmetry": "B2g", "relative_intensity": null, "raman_active": true, "kinetic_energy": "In 82%, Se 18%"}, {"frequency_cm-1": 51, "symmetry": "B2u (∥ b)", "relative_intensity": 0, "raman_active": false, "kinetic_energy": "In 67%, Se 33%"}, {"frequency_cm-1": 52, "symmetry": "Au", "relative_intensity": null, "raman_active": false, "kinetic_energy": "In 70%, Se 30%"}, {"frequency_cm-1": 52, "symmetry": "B2g", "relative_intensity": null, "raman_active": true, "kinetic_energy": "In 70%, Se 30%"}, {"frequency_cm-1": 53, "symmetry": "B1u (∥ c)", "relative_intensity": 0, "raman_active": false, "kinetic_energy": "In 70%, Se 30%"}, {"frequency_cm-1": 54, "symmetry": "Ag", "relative_intensity": null, "raman_active": true, "kinetic_energy": "In 67%, Se 33%"}, {"frequency_cm-1": 54, "symmetry": "B1g", "relative_intensity": null, "raman_active": true, "kinetic_energy": "In 75%, Se 25%"}, {"frequency_cm-1": 57, "symmetry": "B3g", "relative_intensity": null, "raman_active": true, "kinetic_energy": "In 71%, Se 29%"}, {"frequency_cm-1": 61, "symmetry": "B3u (∥ a)", "relative_intensity": 0, "raman_active": false, "kinetic_energy": "In 76%, Se 24%"}, {"frequency_cm-1": 63, "symmetry": "B1g", "relative_intensity": null, "raman_active": true, "kinetic_energy": "In 71%, Se 29%"}, {"frequency_cm-1": 64, "symmetry": "B1g", "relative_intensity": null, "raman_active": true, "kinetic_energy": "In 55%, Se 45%"}, {"frequency_cm-1": 66, "symmetry": "B3u (∥ a)", "relative_intensity": 0, "raman_active": false, "kinetic_energy": "In 76%, Se 24%"}, {"frequency_cm-1": 70, "symmetry": "Ag", "relative_intensity": null, "raman_active": true, "kinetic_energy": "In 64%, Se 36%"}, {"frequency_cm-1": 71, "symmetry": "B3u (∥ a)", "relative_intensity": 8, "raman_active": false, "kinetic_energy": "In 55%, Se 45%"}, {"frequency_cm-1": 76, "symmetry": "B2u (∥ b)", "relative_intensity": 13, "raman_active": false, "kinetic_energy": "In 77%, Se 23%"}, {"frequency_cm-1": 81, "symmetry": "Ag", "relative_intensity": null, "raman_active": true, "kinetic_energy": "In 58%, Se 42%"}, {"frequency_cm-1": 91, "symmetry": "B2u (∥ b)", "relative_intensity": 23, "raman_active": false, "kinetic_energy": "In 61%, Se 39%"}, {"frequency_cm-1": 93, "symmetry": "B1g", "relative_intensity": null, "raman_active": true, "kinetic_energy": "In 73%, Se 27%"}, {"frequency_cm-1": 101, "symmetry": "B2u (∥ b)", "relative_intensity": 4, "raman_active": false, "kinetic_energy": "Se 66%, In 34%", "motion": "stretches In–Se"}, {"frequency_cm-1": 103, "symmetry": "Ag", "relative_intensity": null, "raman_active": true, "kinetic_energy": "Se 66%, In 34%"}, {"frequency_cm-1": 103, "symmetry": "B3u (∥ a)", "relative_intensity": 100, "raman_active": false, "kinetic_energy": "Se 69%, In 31%", "motion": "stretches In–Se"}, {"frequency_cm-1": 109, "symmetry": "B1g", "relative_intensity": null, "raman_active": true, "kinetic_energy": "In 67%, Se 33%"}, {"frequency_cm-1": 111, "symmetry": "B3u (∥ a)", "relative_intensity": 3, "raman_active": false, "kinetic_energy": "Se 61%, In 39%"}, {"frequency_cm-1": 112, "symmetry": "B2u (∥ b)", "relative_intensity": 10, "raman_active": false, "kinetic_energy": "Se 53%, In 47%"}, {"frequency_cm-1": 117, "symmetry": "Ag", "relative_intensity": null, "raman_active": true, "kinetic_energy": "Se 53%, In 47%", "motion": "stretches In–Se"}, {"frequency_cm-1": 117, "symmetry": "B1g", "relative_intensity": null, "raman_active": true, "kinetic_energy": "Se 65%, In 35%", "motion": "stretches In–Se"}, {"frequency_cm-1": 125, "symmetry": "B3g", "relative_intensity": null, "raman_active": true, "kinetic_energy": "Se 80%, In 20%", "motion": "stretches In–Se"}, {"frequency_cm-1": 125, "symmetry": "B2g", "relative_intensity": null, "raman_active": true, "kinetic_energy": "Se 83%, In 17%", "motion": "stretches In–Se"}, {"frequency_cm-1": 126, "symmetry": "B1u (∥ c)", "relative_intensity": 82, "raman_active": false, "kinetic_energy": "Se 79%, In 21%", "motion": "stretches In–Se"}, {"frequency_cm-1": 126, "symmetry": "Au", "relative_intensity": null, "raman_active": false, "kinetic_energy": "Se 81%, In 19%", "motion": "stretches In–Se"}, {"frequency_cm-1": 130, "symmetry": "B1g", "relative_intensity": null, "raman_active": true, "kinetic_energy": "Se 83%, In 17%", "motion": "stretches In–Se"}, {"frequency_cm-1": 131, "symmetry": "B2u (∥ b)", "relative_intensity": 39, "raman_active": false, "kinetic_energy": "Se 57%, In 43%", "motion": "stretches In–Se"}, {"frequency_cm-1": 138, "symmetry": "B3u (∥ a)", "relative_intensity": 0, "raman_active": false, "kinetic_energy": "Se 55%, In 45%", "motion": "stretches In–Se"}, {"frequency_cm-1": 139, "symmetry": "Ag", "relative_intensity": null, "raman_active": true, "kinetic_energy": "Se 55%, In 45%", "motion": "stretches In–Se"}, {"frequency_cm-1": 142, "symmetry": "B2u (∥ b)", "relative_intensity": 31, "raman_active": false, "kinetic_energy": "Se 69%, In 31%"}, {"frequency_cm-1": 149, "symmetry": "B3u (∥ a)", "relative_intensity": 35, "raman_active": false, "kinetic_energy": "Se 75%, In 25%", "motion": "stretches In–Se"}, {"frequency_cm-1": 151, "symmetry": "B1g", "relative_intensity": null, "raman_active": true, "kinetic_energy": "Se 70%, In 30%", "motion": "stretches In–Se"}, {"frequency_cm-1": 151, "symmetry": "Ag", "relative_intensity": null, "raman_active": true, "kinetic_energy": "Se 73%, In 27%", "motion": "stretches In–Se"}, {"frequency_cm-1": 156, "symmetry": "B1u (∥ c)", "relative_intensity": 76, "raman_active": false, "kinetic_energy": "Se 68%, In 32%", "motion": "stretches In–Se"}, {"frequency_cm-1": 156, "symmetry": "B3u (∥ a)", "relative_intensity": 39, "raman_active": false, "kinetic_energy": "Se 54%, In 46%", "motion": "stretches In–Se"}, {"frequency_cm-1": 156, "symmetry": "Au", "relative_intensity": null, "raman_active": false, "kinetic_energy": "Se 69%, In 31%", "motion": "stretches In–Se"}, {"frequency_cm-1": 158, "symmetry": "B3g", "relative_intensity": null, "raman_active": true, "kinetic_energy": "Se 69%, In 31%", "motion": "stretches In–Se"}, {"frequency_cm-1": 159, "symmetry": "B2g", "relative_intensity": null, "raman_active": true, "kinetic_energy": "Se 69%, In 31%", "motion": "stretches In–Se"}, {"frequency_cm-1": 161, "symmetry": "B2u (∥ b)", "relative_intensity": 30, "raman_active": false, "kinetic_energy": "Se 62%, In 38%", "motion": "stretches In–Se"}, {"frequency_cm-1": 166, "symmetry": "Ag", "relative_intensity": null, "raman_active": true, "kinetic_energy": "Se 53%, In 47%", "motion": "stretches In–Se"}, {"frequency_cm-1": 171, "symmetry": "B2u (∥ b)", "relative_intensity": 29, "raman_active": false, "kinetic_energy": "Se 55%, In 45%", "motion": "stretches In–Se"}, {"frequency_cm-1": 175, "symmetry": "B1g", "relative_intensity": null, "raman_active": true, "kinetic_energy": "In 51%, Se 49%", "motion": "stretches In–Se"}, {"frequency_cm-1": 176, "symmetry": "B3g", "relative_intensity": null, "raman_active": true, "kinetic_energy": "Se 68%, In 32%", "motion": "stretches In–Se"}, {"frequency_cm-1": 176, "symmetry": "B2g", "relative_intensity": null, "raman_active": true, "kinetic_energy": "Se 68%, In 32%", "motion": "stretches In–Se"}, {"frequency_cm-1": 176, "symmetry": "B1u (∥ c)", "relative_intensity": 50, "raman_active": false, "kinetic_energy": "Se 67%, In 33%", "motion": "stretches In–Se"}, {"frequency_cm-1": 176, "symmetry": "Au", "relative_intensity": null, "raman_active": false, "kinetic_energy": "Se 66%, In 34%", "motion": "stretches In–Se"}, {"frequency_cm-1": 177, "symmetry": "Ag", "relative_intensity": null, "raman_active": true, "kinetic_energy": "In 54%, Se 46%", "motion": "stretches In–Se"}, {"frequency_cm-1": 183, "symmetry": "B1g", "relative_intensity": null, "raman_active": true, "kinetic_energy": "Se 56%, In 44%", "motion": "stretches In–Se"}, {"frequency_cm-1": 184, "symmetry": "Ag", "relative_intensity": null, "raman_active": true, "kinetic_energy": "Se 52%, In 48%", "motion": "stretches In–Se"}, {"frequency_cm-1": 185, "symmetry": "B3u (∥ a)", "relative_intensity": 33, "raman_active": false, "kinetic_energy": "Se 61%, In 39%", "motion": "stretches In–Se"}, {"frequency_cm-1": 193, "symmetry": "B3u (∥ a)", "relative_intensity": 9, "raman_active": false, "kinetic_energy": "In 62%, Se 38%", "motion": "stretches In–Se"}, {"frequency_cm-1": 197, "symmetry": "B1g", "relative_intensity": null, "raman_active": true, "kinetic_energy": "Se 52%, In 48%", "motion": "stretches In–Se"}, {"frequency_cm-1": 204, "symmetry": "B2u (∥ b)", "relative_intensity": 0, "raman_active": false, "kinetic_energy": "In 50%, Se 50%", "motion": "stretches In–Se"}, {"frequency_cm-1": 219, "symmetry": "B2u (∥ b)", "relative_intensity": 10, "raman_active": false, "kinetic_energy": "In 85%, Se 15%"}, {"frequency_cm-1": 220, "symmetry": "Ag", "relative_intensity": null, "raman_active": true, "kinetic_energy": "In 88%"}, {"frequency_cm-1": 220, "symmetry": "B1g", "relative_intensity": null, "raman_active": true, "kinetic_energy": "In 81%, Se 19%"}, {"frequency_cm-1": 221, "symmetry": "B3u (∥ a)", "relative_intensity": 6, "raman_active": false, "kinetic_energy": "In 85%, Se 15%"}]}, "structure": {"cell": {"a": 12.369, "b": 15.302, "c": 4.099}, "sites": [["In", "4g", 0.0251, 0.1865, 0], ["In", "4g", 0.1048, 0.4253, 0], ["In", "4g", 0.1434, 0.0327, 0], ["In", "4g", 0.1607, 0.7099, 0], ["Se", "4g", 0.3432, 0.4241, 0], ["Se", "4g", 0.3484, 0.0957, 0], ["Se", "4g", 0.3609, 0.7704, 0]], "relaxed_in": "r²SCAN+rVV10", "starting_structure": "a calculated one from the Materials Project"}, "ground_state": {"method": "r²SCAN+rVV10", "program": "dft", "energy_above_hull_meV_per_atom": 9, "magnetic_order": "none"}, "notes_on_the_results": {"notes": ["The second strongest line, at 126 cm⁻¹, is 82% as strong as the strongest, so a small error could make them change places.", "The Born charges, as means over directions and each element's atoms, are 2.46 for In and −3.27 for Se. A line's dipole needn't follow from the mean Born charges, since their principal values run from 0.97 to 3.01 for In and from −3.82 to −2.67 for Se.", "The remaining notes are on the crystal's structure and ground state.", "In r²SCAN+rVV10, a gap as narrow as this crystal's is often half the real one, or less."]}, "run_times": {"this_property": ["r²SCAN+rVV10 finite-difference Γ-point phonons with their ground state (28 atoms, 60 k-points): 14 min on 16 vCPUs (AMD EPYC).", "r²SCAN DFPT permittivity and Born charges with their ground state (28 atoms, 60 k-points, further k-points of its own for the field's response): 8.3 min on 16 vCPUs (Intel Xeon).", "Together these used 6.0 vCPU-hours."]}}